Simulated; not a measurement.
{"formula": "Ta4V2Si5", "space_group": "Ibam", "property": "optical response and colour of a metal", "method": {"name": "r²SCAN", "program": "dft", "known_error": "In our tests on 21 metals, its reflectance near 633 nm missed the measured one by 4 percentage points in the median, but by 19 to 28 in copper, TiN and AuAl₂, and in an earlier test by 38 in VN."}, "notes": ["The spectrum is that of independent particles, without local fields or spin–orbit coupling. The free electrons' damping isn't calculated, but taken as 0.1 eV. The transitions between bands are smeared by 0.1 eV, and their lifetimes, which would smooth peaks and dips, are left out.", "A reflectance is a flat surface's at normal incidence, and the colour is that of its mirror reflection in daylight. They and ε are means over polarisations. The film is free-standing and has that mean ε, and the sunlight is AM1.5G. The sphere is far smaller than the wavelength, and a value for a range is a mean over photon energy.", "The lowest plasmon is taken as the first energy at which ε₁ rises through zero with an ε₂ under 2, or under 5 if that zero is sharp. The strongest peak of energy loss can lie far higher. Over 8 eV ε₁ often grazes zero, so the plasmon can be many eV wide, and another zero could have counted. Its energy hasn't been tested against measurement."], "values": {"unscreened_plasma_energy_of_free_electrons_eV": 2.86, "least_unscreened_plasma_energy_over_polarisations_eV": 2.2, "polarisation_of_plasmon_and_onset": "along c", "lowest_plasmon_eV": 21.08, "interband_onset_eV": null, "reflectance_percent": {"450 nm": 49, "550 nm": 48, "633 nm": 51, "650 nm": 52}, "permittivity_at_633_nm": {"ε1": 2.5, "ε2": 19}, "interband_ε2": {"0.5 eV": 76, "0.75 eV": 52, "1 eV": 37, "1.25 eV": 29, "1.5 eV": 25, "2 eV": 18, "3 eV": 16, "5 eV": 11}, "colour_CIELAB": {"L*": 75, "a*": 2, "b*": 0, "C*": 2}, "sunlight_absorbed_by_an_opaque_piece_percent": 44, "daylight_through_a_10_nm_film_percent": 25, "width_of_hyperbolic_range_eV": 0.0, "absorption_of_a_small_sphere_in_water_um2_per_um3": {"400 to 700 nm": 13, "700 to 1350 nm": 5.2}, "mean_interband_ε2_from_800_to_2500_nm": 41}, "structure": {"cell": {"a": 7.825, "b": 16.351, "c": 4.96}, "sites": [["Ta", "8j", 0.1123, 0.1436, 0], ["Ta", "8j", 0.246, 0.4355, 0], ["V", "8g", 0, 0.3088, 0.25], ["Si", "4a", 0, 0, 0.25], ["Si", "8j", 0.0836, 0.5671, 0], ["Si", "8j", 0.2059, 0.7823, 0]], "relaxed_in": "r²SCAN", "starting_structure": "a calculated one from the Alexandria database"}, "ground_state": {"method": "r²SCAN", "program": "dft", "energy_above_hull_meV_per_atom": 12, "magnetic_order": "none"}, "notes_on_the_results": {"notes": ["The free electrons' plasma energy is 2.86 eV (2.9 along a, 2.2 along b and 3.3 along c). The plasmon is given for light polarised along c, where the crystal conducts best. That polarisation's ε₁ first rises through zero at 1.64 eV, but with an ε₂ of 23 that is too damped to count as a plasmon. The lowest zero that is sharp, or has little loss, is the plasmon at 21.08 eV.", "For light polarised along c, the ε₂ of the transitions between bands is already over 1 at 0.3 eV, the lowest energy that is looked at, so no onset is given. A clear window, in which it stays under 1 just above the plasmon, is looked for only where the plasmon lies under 5 eV.", "At 633 nm, depending on the polarisation, it reflects 52% along a, 49% along b and 52% along c, a contrast of 3 points.", "The absorption of a small sphere of it in water has no strong, clear peak between 0.5 and 5 eV, but rises to 39 μm² per μm³ by 5 eV. The sphere's plasmon needs ε₁ near −3.5 and a small ε₂.", "From 1.08 eV to 1.64 eV, ε₁ is negative for one polarisation and positive for another, and that is the widest of several such stretches. But to count as hyperbolic it has to be larger in size than ε₂ in both, and no such range is 0.05 eV wide. Within that stretch it comes nearest at 1.26 eV, where ε is 4.3 + 30i along a, −4.1 + 29i along b and −1.3 + 31i along c."]}, "run_times": {"this_property": ["r²SCAN single point with independent-particle optics (22 atoms, 192 k-points, 96-point k-mesh for the optics, 257 bands, k·p interpolation between the k-points): 72 s on 16 vCPUs (AMD EPYC)."]}}